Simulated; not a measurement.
{"formula": "Bi4SiSe7", "space_group": "P-3m1", "property": "Seebeck coefficient against doping and temperature", "of": {"carriers": "holes"}, "method": {"name": "Boltzmann equation at a constant relaxation time, on HSE06's bands with spin–orbit coupling, as our own script fitted them to its levels and r²SCAN's", "program": "The DFT code and BoltzTraP2 26.3.1", "known_error": "In our tests on five undoped semimetals at 300 K, it had the wrong sign in two, and missed the measured coefficients by 8 to 79 μV/K, while it gave another, Fe₂VAl, a false gap of about 1 eV. In later tests with the DFT code on ScAs and WSi₂, whose bands overlap by over 1 eV, it had the right signs, and missed their small coefficients by up to 7 μV/K. In our tests on 16 doped crystals with gaps under 1 eV in r²SCAN, it missed 66 measured coefficients by 20 μV/K in the median, and nine in ten by under 70. Our checks add no k-points between the lines that a note describes, so a value can occasionally be off by several times what they show, above all where many bands cross near an edge, as in a supercell."}, "notes": ["The undoped values hang on the gap, and the coefficient above all on the assumption that electrons and holes have the same relaxation time. At 300 K they hold only for a perfect crystal, since a real one's defects can outnumber so few carriers.", "Each mass is that of one parabolic band with as many holes and the same conductivity or Seebeck coefficient. Those are of the holes alone, and count the undoped crystal's own among them.", "The values without an axis are for grains of all orientations side by side.", "While one sign of carrier conducts, the coefficient depends on how the relaxation time changes with energy, and not on its length. The second set of values has scattering in proportion to the density of states, which in doped crystals missed measurements by more, nearly always falling short, and sometimes had the wrong sign.", "The highest power factor is sought among the dopings of 10¹⁷ to 10²¹ per cm³ that give the coefficient the carriers' own sign, and leave the Fermi level within 0.5 eV of the gap.", "Doping only moves the Fermi level in the static crystal's bands, which is crude at 10²¹ per cm³. Phonon drag and polarons are left out, and whether the crystal can be so doped or so heated isn't calculated.", "The remaining notes are on the crystal's structure and ground state.", "The ground state's two gaps alone don't show whether spin–orbit coupling has inverted the bands.", "Without spin–orbit coupling, the gap in r²SCAN+rVV10 of a compound of Pb, Bi or Po can be far wider than the real one, as it is in PbTe and Bi₂Te₃.", "With spin–orbit coupling a gap in r²SCAN+rVV10 is usually too narrow, unless the bands are inverted, so it needn't be nearer the real one than the gap without."], "caution": "Some of these results are doubtful; see the notes after them.", "structure": {"cell": {"a": 4.093, "c": 22.798}, "sites": [["Bi", "2d", "1/3", "2/3", 0.152], ["Bi", "2d", "1/3", "2/3", 0.4143], ["Si", "1a", 0, 0, 0], ["Se", "1b", 0, 0, 0.5], ["Se", "2c", 0, 0, 0.2214], ["Se", "2d", "1/3", "2/3", 0.655], ["Se", "2d", "1/3", "2/3", 0.9355]], "relaxed_in": "r²SCAN+rVV10", "starting_structure": "a calculated one from the Alexandria database"}, "values": {"net_doping_per_cm3": [1e+18, 1e+19, 1e+20, 1e+21], "seebeck_coefficient_microvolt_per_K": {"300 K": [478, 313, 182, 77], "600 K": [-110, 244, 278, 111], "900 K": [-116, -72, 234, 132]}, "seebeck_coefficient_with_scattering_by_density_of_states_microvolt_per_K": {"300 K": [273, 112, -12, -10], "600 K": [-202, -162, 72, 4], "900 K": [-130, -143, -118, 23]}, "seebeck_coefficient_by_axis_microvolt_per_K": {"a": {"300 K": [474, 312, 187, 80], "600 K": [-133, 223, 282, 114], "900 K": [-132, -93, 224, 133]}, "c": {"300 K": [493, 318, 164, null], "600 K": [null, 353, 263, null], "900 K": [null, null, null, null]}}, "conductivity_over_relaxation_time_1e18_per_ohm_m_s": {"300 K": [0.062, 0.56, 4.1, 22], "600 K": [0.38, 0.38, 2.5, 17], "900 K": [1.6, 1.4, 2.0, 13]}, "conductivity_over_relaxation_time_by_axis_1e18_per_ohm_m_s": {"a": {"300 K": [0.074, 0.66, 4.9, 28], "600 K": [0.52, 0.48, 3.0, 21], "900 K": [2.2, 1.9, 2.5, 16]}, "c": {"300 K": [0.037, 0.35, 2.7, null], "600 K": [0.11, 0.18, 1.4, null], "900 K": [0.33, 0.35, null, null]}}, "undoped_seebeck_coefficient_microvolt_per_K": {"300 K": -193, "600 K": -145, "900 K": -120}, "undoped_seebeck_coefficient_with_scattering_by_density_of_states_microvolt_per_K": {"300 K": -345, "600 K": -194, "900 K": -128}, "undoped_seebeck_coefficient_by_axis_microvolt_per_K": {"a": {"300 K": -222, "600 K": -165, "900 K": -136}, "c": {"300 K": -4, "600 K": null, "900 K": null}}, "undoped_conductivity_over_relaxation_time_1e18_per_ohm_m_s": {"300 K": 0.011, "600 K": 0.42, "900 K": 1.6}, "undoped_conductivity_over_relaxation_time_by_axis_1e18_per_ohm_m_s": {"a": {"300 K": 0.015, "600 K": 0.57, "900 K": 2.3}, "c": {"300 K": 0.0045, "600 K": 0.12, "900 K": 0.33}}, "undoped_carriers_of_each_sign_per_cm3": {"300 K": 4.7e+16, "600 K": 2.7e+18, "900 K": 1.5e+19}, "fermi_level_below_the_valence_band_top_eV": {"300 K": [-0.05, 0.01, 0.08, 0.18], "600 K": [-0.18, -0.12, 0.0, 0.15], "900 K": [-0.24, -0.21, -0.09, 0.11]}, "conductivity_mass_in_electron_masses": {"300 K": [0.46, 0.51, 0.68, 1.3], "600 K": [1.1, 1.1, 1.1, 1.7], "900 K": [1.6, 1.6, 1.7, 2.2]}, "seebeck_mass_in_electron_masses": {"300 K": [0.95, 1.1, 1.8, 2.7], "600 K": [1.9, 2.0, 2.0, 2.0], "900 K": [1.9, 1.9, 1.9, 1.7]}, "highest_power_factor_over_relaxation_time_1e10_W_per_m_K2_s": {"300 K": 16, "600 K": 26, "900 K": 26}, "doping_at_that_power_factor_per_cm3": {"300 K": 3e+20, "600 K": 4e+20, "900 K": 5e+20}, "seebeck_coefficient_at_that_power_factor_microvolt_per_K": {"300 K": 125, "600 K": 175, "900 K": 180}, "gap_of_these_bands_eV": 0.22}, "ground_state": {"method": "r²SCAN+rVV10", "program": "dft", "energy_above_hull_meV_per_atom": 112, "magnetic_order": "none"}, "notes_on_the_results": {"notes": ["The bands are r²SCAN's, corrected by a fit to HSE06's own levels at 34 k-points. Near the edges the fit misses a point that is left out of it by about 4 meV, on average.", "The bands have a gap of 0.22 eV, against a gap of 0.12 eV in r²SCAN with spin–orbit coupling. HSE06 was made self-consistent on a thin k-mesh, which can widen a narrow gap by about 0.05 eV.", "The sums count the calculated bands' states within 1.2 eV of the band edges, with BoltzTraP2's limit on the Fermi function's argument (fd._FD_XMAX) set to 60. For the second set, our script finds the mean squared velocity at each energy in bins of 0.005 meV, on up to eight randomly shifted k-meshes.", "BoltzTraP2 interpolated the bands from 737 k-points that symmetry leaves distinct, and misses further points near the edges by about 1 meV. The crystal's lattice planes lie up to 22.8 Å apart, so each k-point near a band edge was put on a line of 16 across the zone, at right angles to those planes. As a check, the sums were repeated with lines of half as many, and with a Fourier series that is smoother from one line to the next, and on a coarser mesh of the interpolated bands, each time with other random shifts. That changes the given tables of Seebeck coefficients and conductivities by 4% or less, with a coefficient's size taken as at least 86 μV/K and at most 500. Any that it changes by over 5%, or doesn't give, is null, as is an axis's coefficient wherever its conductivity is. So is any mass or power factor that rests on one, or itself changes by over 10%, or whose best doping isn't settled.", "The undoped crystal's own electrons and holes change the coefficient by 10 μV/K or more up to 10¹⁹ per cm³ at 600 K and up to 10²⁰ at 900 K, and the second set's often at heavier doping and lower temperature too. Those values, of which some even have their sign reversed, hang on the gap, and on giving electrons and holes the same relaxation time."]}, "run_times": {"this_property": ["r²SCAN single point, 2 runs (12 atoms): 6 s (36 k-points) and 10 s (144 k-points) on 4 vCPUs (AMD EPYC).", "r²SCAN single point with band energies (12 atoms, 144 k-points, bands at 72 k-points): 12 s on 16 vCPUs (AMD EPYC).", "r²SCAN single point with band energies, 2 runs (12 atoms, 144 k-points): 12 s (bands at 12 k-points) and 13 s (bands at 20 k-points) on 4 vCPUs (AMD EPYC).", "r²SCAN+SOC single point with band energies, 7 runs (12 atoms, 98 k-points): from 14 s (bands at 3 k-points) to 37 s (bands at 43 k-points) on 16 vCPUs (AMD EPYC), summing to 2.6 min.", "Gaussian-process model of a hybrid's correction to the bands, 3 runs: 1 s each on 4 vCPUs (AMD EPYC), summing to 3 s.", "HSE06+SOC single point with band energies, 4 runs (12 atoms, 16 k-points, light settings): from 89 s to 1.8 min (both of those: bands at 6 k-points) on 32 vCPUs (AMD EPYC), summing to 6.8 min.", "r²SCAN+SOC single point with band energies, 8 runs (12 atoms, 98 k-points): from 37 s to 3.1 min (both of those: bands at 81 k-points) on 16 vCPUs (Intel Xeon), summing to 13 min.", "BoltzTraP2, band interpolation and Boltzmann transport, 4 runs (12 atoms, 9 bands): from 23 s (373 irreducible k-points) to 52 s (737 irreducible k-points) on 4 vCPUs (AMD EPYC), summing to 2.6 min.", "Together these used 8.2 vCPU-hours."]}}